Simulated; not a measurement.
{"formula": "Sr3Co4Ge4", "space_group": "I-43m", "property": "orbital make-up of the electronic states", "method": {"name": "r²SCAN, with Löwdin's projections of the states", "program": "our DFT code", "known_error": "In our tests on 61 crystals, our DFT code and VASP agreed within 0.05 eV on a centre and 1 point on a share nine times in ten, but another choice of orbitals often changes a share by 10 to 60% of itself, and typically moves a centre by 0.1 eV, or by 0.3 for an early metal's d and 0.7 for a metal's p."}, "notes": ["Our DFT code projects the states on free atoms' orbitals, made orthogonal by Löwdin's method, and our own script averages over energy, so counts and shares are approximate.", "A shell's centre is the mean energy of the middle 80% of its filled states, over all its element's atoms, and its marks are the means around their 10% and 90% points. Its count includes its share of the bonds, so a formally empty shell has one too.", "Energies are from the Fermi level, and states are counted down to −12 eV, or −17 for Ge 4s and Ge 4p. A shell may have gaps between its marks, so its centre is a mean and needn't be a level. Weight in a distant band can pull a mark far out, and the centre too.", "Densities of states are of both spins, and are converged to about 5%, except beside narrow peaks and in dips. Those at the Fermi level are averaged over about 0.1 eV, so beside a steep edge they take in its tail.", "The rest of the states lies in shells that aren't named, such as most elements' outer s, or in no orbital, as between the atoms. Most metals' empty p shells aren't projected on, so their neighbours' counts and shares take in part of that weight.", "The empty d shell of Sr is projected on for the shares, and not for the counts.", "The d shell of Sr is wide enough to take in part of the neighbours' states, so its weight at the Fermi level can be too high.", "The remaining notes are on the crystal's structure and ground state.", "r²SCAN puts the magnetic metals Cr, Fe and Co too low in energy beside many of their compounds, so one that has been made can seem unstable, most of all where that element is among its competing phases.", "r²SCAN can give a metal moments that are too large, or that the real one lacks, and can choose the wrong order."], "values": {"filled_shells": {"Co 3d": {"electrons_per_atom": 7.9, "centre_eV": -1.88, "lower_mark_eV": -3.4, "upper_mark_eV": -0.5}, "Ge 4s": {"electrons_per_atom": 1.6, "centre_eV": -8.71, "lower_mark_eV": -9.6, "upper_mark_eV": -5.6}, "Ge 4p": {"electrons_per_atom": 3.5, "centre_eV": -2.61, "lower_mark_eV": -4.4, "upper_mark_eV": -0.8}}, "states_at_the_fermi_level_per_eV_per_atom": 0.27, "mean_states_per_eV_per_atom_in_ranges_from_the_fermi_level": {"−1.5 to 0 eV": 0.99, "−0.3 to 0 eV": 0.45, "0 to 0.3 eV": 0.39, "0 to 1.5 eV": 0.51}, "shares_at_the_fermi_level_percent": {"Co 3d": 56, "Ge 4p": 20, "Sr 4d": 16, "Ge 4s": 1, "the rest": 7}, "states_at_the_fermi_level_per_eV_per_atom_of_its_element": {"Sr 4d": 0.16, "Co 3d": 0.41, "Ge 4s": 0.008, "Ge 4p": 0.15}}, "structure": {"cell": {"a": 7.496}, "sites": [["Sr", "6b", 0, 0.5, 0.5], ["Co", "8c", 0.1299, 0.1299, 0.1299], ["Ge", "8c", 0.3127, 0.3127, 0.3127]], "relaxed_in": "r²SCAN", "starting_structure": "a calculated one from the Alexandria database"}, "ground_state": {"method": "r²SCAN", "program": "our DFT code", "energy_above_hull_meV_per_atom": 84, "magnetic_order": "antiferromagnetic"}, "notes_on_the_results": {"notes": ["Within 1.5 eV of the Fermi level the density of states, per eV and atom and averaged over about 0.1 eV, is highest (1.56) at −0.90 eV. It stays above half of that from −1.13 to −0.23 eV. Within 1.5 eV of the Fermi level it is lowest (0.23) at −0.05 eV."]}, "run_times": {"this_property": ["Our DFT code, r²SCAN single point with density of states, 2 runs (22 atoms, 5×5×5 k-mesh, 9×9×9 k-mesh for the density of states, spin-polarised): 64 to 78 s each on 16 vCPUs (AMD EPYC).", "Of these, the runs added for the analysis of the shells (methods run: r²SCAN) used 17 vCPU-minutes.", "Of these, the runs added for the analysis of the Fermi level (methods run: r²SCAN) used 21 vCPU-minutes.", "A calculation may also rest on runs that weren't added for it."]}}